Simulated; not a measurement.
{"formula": "GdBiCu2O2S2", "space_group": "P4mm", "property": "magnetocrystalline anisotropy and orbital moments", "method": {"name": "r²SCAN with spin–orbit coupling, in the projected form, by second variation, and then self-consistently", "program": "dft", "known_error": "On insulators of Gd and Eu in our tests, the results that passed our checks missed the measured anisotropy by up to 0.4 meV for each such atom. r²SCAN has no unique form for spins that can tilt. On 60 random magnets with small cells, in the DFT code but with older PAW data and coarser k-meshes, the spin–orbit part in its multicollinear form, which we trust less, differed from the projected form's by a median of 21%, and had the other sign for 6."}, "notes": ["In the calculated order, spins are opposed in all of the Gd–Gd pairs at 3.84 Å and in none at 5.44 Å. The real crystal's pattern can be another.", "A half-filled f shell has next to no orbital moment, so its own anisotropy is small. In our tests on gadolinium and on compounds of it and of europium, the results that passed our checks missed the measured anisotropy by up to 0.4 meV for each such atom in insulators, in r²SCAN, and by up to 1.8 in metals, in PBEsol.", "The anisotropy is for 0 K, and includes the dipolar energy. We haven't tested the orbital moments against measurements.", "The remaining notes are on the crystal's structure and ground state.", "r²SCAN binds monovalent Cu in oxides too weakly against divalent Cu and the metal, by about 0.1 eV for each Cu atom in our test against measurement. So it makes Cu₂O unstable against CuO and Cu, though the real one is stable.", "With spin–orbit coupling a gap in r²SCAN is usually too narrow, so it needn't be nearer the real one than the gap without.", "r²SCAN can choose the wrong magnetic order, or give one to a crystal that really has none."], "caution": "Some of these results are doubtful; see the notes after them.", "values": {"anisotropy_constant_MJ_per_m3": -0.046, "anisotropy_energy_meV_per_magnetic_atom": -0.036, "easy_plane_at_right_angles_to": "c", "direction_is_clear_of_the_known_error": false, "orbital_moments_μB": {"spins along c": {"Gd": 0.016}, "spins along a": {"Gd": 0.018}}}, "structure": {"cell": {"a": 3.844, "c": 8.521}, "sites": [["Gd", "1a", 0, 0, 0], ["Bi", "1b", 0.5, 0.5, 0.2894], ["Cu", "2c", 0.5, 0, 0.6583], ["O", "2c", 0.5, 0, 0.1475], ["S", "1a", 0, 0, 0.4978], ["S", "1b", 0.5, 0.5, 0.8322]], "relaxed_in": "r²SCAN", "starting_structure": "a calculated one from the Open Quantum Materials Database"}, "ground_state": {"method": "r²SCAN", "program": "dft", "energy_above_hull_meV_per_atom": 4, "magnetic_order": "antiferromagnetic"}, "notes_on_the_results": {"notes": ["Spin–orbit coupling is added to the collinear state by second variation, and then self-consistently. In r²SCAN the spin moments within atomic spheres are Gd ±6.85 μB. Without spin–orbit coupling, and on a rough k-mesh, the gap is about 1.1 eV. With the coupling, the narrowest in the self-consistent runs is 0.81 eV.", "The spins come out lying in the plane at right angles to c. Along c they cost 0.0358 meV per magnetic atom more, so K = −0.046 MJ/m³, to within about 0.002 from the k-points and their smearing. K is less than semilocal functionals can miss by for half-filled f shells, so which direction is easier isn't settled.", "In meV per magnetic atom, the energy along a less that along c is made of −0.135 from spin–orbit coupling in second variation, +0.007 from making it self-consistent and +0.092 from the dipolar fields between the atoms (without a sample's shape). Half the change in each element's spin–orbit energy is Gd −0.087, Bi −0.053, Cu −0.003, O +0.000, S +0.002. That splits what two elements cause together equally between them, and would add up to the first part if second order were exact.", "Orbital moments are means over a site's atoms, projected on orthogonalised (Löwdin) atomic orbitals, in second variation, and positive where parallel to the atom's spin.", "The dipolar part is summed over the spin density of the run without spin–orbit coupling. It leaves out each atom's field on itself, taking an atom to be all the points that lie nearest to it. With touching spheres as the atoms, it would be +0.093 meV per magnetic atom, in place of +0.092.", "In its projected form, r²SCAN sees the spin density only along the direction that is being tested, so a tilt of the spins away from that direction has no exchange field.", "The finest k-mesh has 600 points, with a smearing of 0.05 eV. The directions are compared by their free energies at that smearing. The PAW data and the cutoff, of 594 eV, are the defaults of the DFT code.", "The remaining notes are on the crystal's structure and ground state.", "At its size, the gap in r²SCAN is typically 20 to 40% too narrow, by our tests, and can be under half the real one."]}, "run_times": {"this_property": ["r²SCAN single point (16 atoms, 75 k-points, spin-polarised): 11 s on 16 vCPUs (Intel Xeon).", "NumPy and SciPy, dipolar sum over the spin density: 6 s on 16 vCPUs (Intel Xeon).", "r²SCAN single point with force-theorem magnetic anisotropy, continued from the converged state (16 atoms, 75 k-points, 600-point k-mesh for the non-self-consistent bands, spin-polarised): 98 s on 16 vCPUs (Intel Xeon).", "r²SCAN+SOC single point, 2 runs (16 atoms, 600 k-points, non-collinear): 2.0 to 2.8 min each on 16 vCPUs (Intel Xeon).", "Together these used 1.8 vCPU-hours."]}}